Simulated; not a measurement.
{"formula": "AgSO4·H2O", "space_group": "P-1", "property": "refractive index and optical absorption", "method": {"name": "r²SCAN by independent particles, moved to HSE06's gap, without excitons, local fields, phonons or spin–orbit coupling", "program": "dft", "known_error": "We have no test on magnets, and in our tests on 54 other crystals with direct gaps over 1.2 eV, it missed the refractive index measured below the gap by 3% on average."}, "notes": ["The onsets share the error of HSE06's gap. We have no test on such magnets, and in our tests on 44 magnetic insulators of 3d metals HSE06 missed the measured gap by 0.7 eV on average.", "The remaining notes are on the crystal's structure and ground state.", "r²SCAN can choose the wrong magnetic order, or give one to a crystal that really has none."], "caution": "Some of these results are doubtful; see the notes after them.", "values": {"refractive_index_at_long_wavelengths": 1.93, "electronic_permittivity": 3.73, "refractive_index_at_589_nm": 2.37, "refractive_index_at_589_nm_by_polarisation": {"at 25° from b": 1.91, "at 61° from c": 2.24, "at 36° from a": 2.85}, "birefringence_at_long_wavelengths": 0.294, "birefringence_at_589_nm": 0.938, "abbe_number": null, "onset_of_direct_absorption_at_1_per_μm_eV": 2.21, "onset_above_band_gap_eV": 0.05, "onset_of_direct_absorption_at_10_per_μm_eV": 2.24, "direct_absorption_at_589_nm_per_μm": 0, "efficiency_of_an_ideal_solar_cell_0.5_μm_thick_by_direct_absorption_percent": 16.1}, "structure": {"cell": {"a": 5.141, "b": 5.402, "c": 7.912, "alpha": 106.43, "beta": 105.08, "gamma": 92.77}, "sites": [["Ag", "1a", 0, 0, 0], ["Ag", "1f", 0.5, 0, 0.5], ["H", "2i", 0.0048, 0.2592, 0.6795], ["H", "2i", 0.2035, 0.6201, 0.2207], ["S", "2i", 0.3826, 0.6801, 0.7664], ["O", "2i", 0.1455, 0.7886, 0.275], ["O", "2i", 0.2695, 0.4261, 0.631], ["O", "2i", 0.2762, 0.7226, 0.9282], ["O", "2i", 0.3149, 0.3171, 0.1724], ["O", "2i", 0.3177, 0.8994, 0.6904]], "relaxed_in": "r²SCAN", "starting_structure": "a calculated one from the Open Quantum Materials Database"}, "ground_state": {"method": "r²SCAN", "program": "dft", "energy_above_hull_meV_per_atom": 0, "magnetic_order": "antiferromagnetic"}, "notes_on_the_results": {"notes": ["Every transition is moved up by 1.38 eV, which makes the least direct gap 2.21 eV, as in HSE06. The band gap in HSE06 is 2.16 eV, and without phonons nothing is absorbed between the two.", "The transition across r²SCAN's least direct gap is weak: its Kane energy 2|p|²/m is 0.07 eV, as a mean over polarisations. No transition at that point up to 3.0 eV higher has a mean Kane energy of 1 eV. But absorption is strong just above that gap, so the transition across the least direct gap doesn't describe the edge.", "Some polarisation reaches 1 per μm at 2.21 eV, and at 2.31 eV all of them do, a spread of 0.11 eV. The first polarisation lies at 30° from a and the last along b, 88° apart.", "Up to 9 eV, the mean ε₂, smoothed, has peaks of 3.1 at 2.4 eV, 3.5 at 3.4 eV, 1.5 at 4.7 eV and 0.30 at 7.5 eV.", "The mean index doesn't rise from 656 nm to 486, where it is 2.16 and 1.49, so it has no Abbe number.", "Sunlight (AM1.5G) offers 11.4 mA/cm² above the band gap of 2.16 eV, of which a film 500 nm thick on a mirror, with no reflection at its front, absorbs 9.4. With only the radiative loss of a perfect absorber with that gap, a film's efficiency would be 16.1%. That is as uncertain as the absorption near the edge.", "The shift exceeds the gap that it corrects, so the strength of the absorption near the edge is uncertain. Where that absorption is strong, the index is uncertain too, even at long wavelengths. In a magnet one shift for all transitions is crude, and those within an ion's own shell, which colour many such crystals, are missing. Local fields would lower the index and the absorption most for light polarised perpendicular to its layers. In our tests on four layered semiconductors, that index less the one within the layers was 0.2 to 0.6 too high, so a large birefringence may be half the real one, and a small one many times too small or of the wrong sign.", "The remaining notes are on the crystal's structure and ground state.", "Without a U, the gap in r²SCAN of a compound with moments on an open d shell can be several times too narrow."]}, "run_times": {"this_property": ["HSE06 single point with band energies (36 atoms, 24 k-points, bands at 4 k-points, spin-polarised): 74 s on 16 vCPUs (AMD EPYC).", "r²SCAN single point with independent-particle optics, 2 runs (36 atoms, 120 k-points, spin-polarised): 75 s (1 k-point for the optics, 45 empty bands) and 26 min (94 empty bands) on 16 vCPUs (AMD EPYC).", "Together these used 7.6 vCPU-hours."]}}